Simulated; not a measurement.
{"formula": "EuAu3(CN)6·3H2O", "space_group": "P6_3/mcm", "property": "magnetic ground state among collinear orders", "method": {"name": "r²SCAN+rVV10", "program": "dft", "known_error": "On compounds whose moments are Eu's in our tests, it told rightly whether a magnet has a net moment or is an antiferromagnet in 40 of 65, gave a net moment to 25 of the 51 antiferromagnets, and gave moments to all 6 that have no magnetic order. Its competing phases and elements may have used any of our builds. Put on one zero, their energies agreed within 0.13 meV per atom in nine of ten, but about one magnetic run in fifty ended in another state."}, "notes": ["The moments are spins alone, and a site's is that within a sphere whose radius is about 0.4 of its atom's shortest bond.", "The values with spin–orbit coupling rest on a further run, with no atom moved and the spins started along c. All the others leave it out.", "The polarisation is averaged over about 0.1 eV.", "r²SCAN can make the volume of a compound of divalent Eu 5% too small. It also binds trivalent Eu too weakly, by about 0.6 eV for each Eu atom beyond its usual error, in our test against measurement."], "caution": "Some of these results are doubtful; see the notes after them.", "structure": {"cell": {"a": 6.277, "c": 19.092}, "sites": [["Eu", "2a", 0, 0, 0.25], ["Au", "6f", 0.5, 0, 0], ["C", "12k", 0.361, 0, 0.0932], ["O", "6g", 0.6173, 0, 0.25], ["N", "12k", 0.2767, 0, 0.1473], ["H", "12k", 0.4755, 0, 0.7093]], "relaxed_in": "r²SCAN+rVV10", "starting_structure": "a measured one from the Crystallography Open Database"}, "values": {"magnetic_order": "ferromagnetic", "kind_of_order_is_decided_in_this_method": false, "net_moment_μB_per_formula_unit": 6.26, "magnetisation_T": 0.22, "site_moments_μB": {"Eu": 6.14}, "spin_polarisation_at_fermi_level_percent": 67, "with_spin_orbit": {"sizes_of_spin_moments_μB": {"Eu": 6.12}, "net_spin_moment_μB_per_formula_unit": 6.23}, "without_it_on_the_same_k_points": {"sizes_of_spin_moments_μB": {"Eu": 6.15}, "net_spin_moment_μB_per_formula_unit": 6.25}, "list_of_orders_from_another_structure_or_filling": [{"order": "spins opposed in 2/3 of the Eu–Eu pairs at 6.26 Å and all at 9.58 Å", "energy_meV_per_magnetic_atom": -131}, {"order": "spins opposed in 2/3 of the Eu–Eu pairs at 6.26 Å and half at 9.58 Å", "energy_meV_per_magnetic_atom": -122}, {"order": "spins opposed in 2/3 of the Eu–Eu pairs at 6.26 Å and none at 9.58 Å", "energy_meV_per_magnetic_atom": -119}, {"order": "spins opposed in none of the Eu–Eu pairs at 6.26 Å and half at 9.58 Å", "energy_meV_per_magnetic_atom": -105}, {"order": "parallel spins", "energy_meV_per_magnetic_atom": 0}]}, "ground_state": {"method": "r²SCAN+rVV10", "program": "dft", "energy_above_hull_meV_per_atom": 274}, "notes_on_the_results": {"notes": ["By their coarse meshes of k-points, the list's energies can be several meV off.", "Its volume ends 7% smaller than in the measured structure from which it began.", "Its Eu has a moment of about 6 μB, which marks it as trivalent, or nearly so. The real trivalent ion has no moment in its ground state, since its orbital moment, which is left out here, cancels its spin. r²SCAN+rVV10 also puts its one empty majority-spin 4f level at or just above the Fermi level, which closes any real gap or makes it far too narrow.", "The magnetic order is undecided, since the lowest states are too close to rank with confidence. One of them has opposed spins and no net moment, and the values are for another.", "This is the lowest state found from eight collinear starts. The list's distances and energies, per Eu, are from rougher runs with fewer k-points, on the structure to which parallel spins first relaxed. With the two compared states relaxed and with the full k-points, the best other state lies within 0.1 meV per Eu of it. The list leaves out further states, from −27 up.", "Parallel spins gain 135 meV per Eu on leaving the crystal's symmetry, under which the electrons share a degenerate level's orbitals equally. That comes from filling some of those orbitals rather than others, together with the distortion, and mostly from the filling if the atoms hardly move.", "Spin–orbit coupling, which the search of orders leaves out, splits an f shell's levels by itself, so the real crystal may gain nothing by distorting.", "A distortion to a lower symmetry shifts atoms by up to 0.02 Å, which is averaged out in the structure that is given.", "The list is from before parallel spins gained 135 meV per Eu, so its differences hold much of that gain, and aren't couplings of the spins.", "The ground state's Fermi level lies about 0.2 eV below a gap of about 1.7 eV, with 2 holes between them for every 50 atoms. A functional without exact exchange, or a high symmetry, can spread out a carrier that the real crystal traps. It isn't a half-metal: the minority spin has a gap of 1.70 eV, but the Fermi level lies 0.17 eV below it. r²SCAN puts europium's filled 4f states too high, which often closes a gap, and then makes its magnetic order and spin polarisation unreliable. In that functional the crystal's electrons nearly fill whole bands, so the real one may well be a semiconductor.", "r²SCAN+rVV10 can choose the wrong magnetic order in a metal."]}}